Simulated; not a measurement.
{"formula": "SrHfIr2Al", "space_group": "I-4m2", "property": "relaxed structure and formation energy", "method": {"name": "r²SCAN", "program": "our DFT code", "known_error": "On alloys and other crystals with few anions or none in our tests, it missed measured formation enthalpies by 0.05 eV per atom and volumes by 1.5% on average. Its competing phases and elements may have used any of our builds. Put on one zero, their energies agreed within 0.13 meV per atom in nine of ten, but about one magnetic run in fifty ended in another state."}, "notes": ["A learned potential took the relaxation's first steps, and DFT finished it. No distortion of lower symmetry was looked for, except any that an order of spins or orbitals brings, so the crystal may be unstable against one.", "The values with spin–orbit coupling rest on a further run, with no atom moved. All the others leave it out. In our tests on six compounds, our DFT code and VASP differed by 0.01 eV per atom on average in the coupling's effect on the formation energy.", "The hull is built from a list of measured and predicted phases of these elements, in the same method. Most of those were relaxed by a learned potential and then loosely by DFT, which in a few left the potential's cell as it was.", "In our tests the cohesive energies of 22 transition metals missed by 0.4 eV per atom on average, and a compound carries its elements' errors in proportion.", "The states at the Fermi level are averaged over about 0.1 eV.", "The formation energy is relative to fcc Sr (ferromagnetic in r²SCAN, unlike the real metal; the moments lower that metal by about 8 meV per Sr atom), hcp Hf, fcc Ir and fcc Al.", "Our list of phases has no other structure of this formula, so none was compared."], "structure": {"cell": {"a": 4.272, "c": 11.374}, "sites": [["Sr", "2a", 0, 0, 0], ["Hf", "2c", 0, 0.5, 0.25], ["Ir", "4e", 0, 0, 0.3843], ["Al", "2d", 0, 0.5, 0.75]], "relaxed_in": "r²SCAN", "before_relaxation": {"source": "a calculated one from the Alexandria database", "space_group": "I-4m2", "cell": {"a": 4.291, "c": 11.451}, "sites": [["Sr", "2a", 0, 0, 0], ["Hf", "2c", 0, 0.5, 0.25], ["Ir", "4e", 0, 0, 0.3838], ["Al", "2d", 0, 0.5, 0.75]]}}, "values": {"formation_energy_eV_per_atom": -0.801, "energy_above_hull_meV_per_atom": 53, "cohesive_energy_eV_per_atom": 6.0, "band_gap_eV": 0.0, "states_at_fermi_level_per_eV_per_atom": 0.48, "unenhanced_sommerfeld_coefficient_mJ_per_K2_per_mol_of_atoms": 1.13, "density_g_per_cm3": 10.84, "volume_Å3_per_atom": 20.76, "magnetic_order": "none", "formation_energy_with_spin_orbit_eV_per_atom": -0.787, "band_gap_with_spin_orbit_eV": 0.0, "states_at_fermi_level_with_spin_orbit_per_eV_per_atom": 0.52, "dimensions_of_bonding": 3, "is_polar": false, "nearest_neighbours_Å": {"Hf–Ir": 2.63, "Ir–Al": 2.63, "Sr–Ir": 3.29}, "neighbours": {"Sr": "8 Ir at 3.29 Å, 4 Hf at 3.56 Å and 4 Al at 3.56 Å", "Hf": "4 Ir at 2.63 Å, 4 Al at 3.02 Å and 4 Sr at 3.56 Å [distorted cuboctahedron]", "Ir": "2 Hf at 2.63 Å, 2 Al at 2.63 Å, 1 Ir at 2.63 Å and 4 Sr at 3.29 Å", "Al": "4 Ir at 2.63 Å, 4 Hf at 3.02 Å and 4 Sr at 3.56 Å [distorted cuboctahedron]"}, "lowest_mixture_of_other_formulas": [{"formula": "Ir2HfAl", "space_group": "I4/mmm", "share_of_atoms": 0.8, "formation_energy_eV_per_atom": -1.067, "structure_is_from": "OQMD"}, {"formula": "Sr", "share_of_atoms": 0.2}], "energy_above_that_mixture_meV_per_atom": 53}, "notes_on_the_results": {"notes": ["No lower state came from starting with parallel spins."]}, "run_times": {"relaxation_and_ground_state": ["The learned potential PET-MAD, first guess at the structure, which DFT may not use (5 atoms): 17 s on 4 vCPUs (AMD EPYC).", "Our DFT code, r²SCAN single point, 5 runs (5 atoms): from 10 s (288 k-points, light settings) to 19 s (864 k-points) on 4 vCPUs, summing to 71 s.", "Our DFT code, r²SCAN relaxation, 2 runs (5 atoms): 20 s (400 k-points, 5 steps) and 26 s (864 k-points, 4 steps) on 4 vCPUs (Intel Xeon).", "Our DFT code, r²SCAN single point with band energies (5 atoms, 512 k-points, bands at 184 k-points): 28 s on 4 vCPUs (Intel Xeon).", "Our DFT code, r²SCAN single point with density of states (5 atoms, 243 k-points, 1,944-point k-mesh for the density of states): 21 s on 4 vCPUs (Intel Xeon).", "Our DFT code, r²SCAN+SOC single point with density of states (5 atoms, 243 k-points, 1,944-point k-mesh for the density of states): 24 s on 16 vCPUs (Intel Xeon).", "Together these used 19 vCPU-minutes."]}}